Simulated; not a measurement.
{"material": "amorphous Zr₈₀Co₂₀", "nominal_atomic_percent": {"Co": 20.0, "Zr": 80.0}, "how_its_cells_were_made": "The learned potential PET-OMat-S 1.0 cooled 6 melts of about 100 atoms (starting temperature 1800 to 2100 K) at 14 to 44 K/ps, with its pressure corrected to DFT's, to 45% of their starting temperature, and then to 300 K in a few ps. VASP, in r²SCAN at one k-point, with collinear spin from a ferromagnetic start, then relaxed each glass's atoms and volume at 0 K. So fast a quench leaves more disorder than a real glass has, and the composition may really crystallise or unmix.", "cell": "Number 6 of 6. One cell's values scatter about the glass's.", "atoms_in_the_cell": {"Co": 20, "Zr": 80}, "structure": {"method": "A learned potential's quench, relaxed in r²SCAN by VASP.", "cubic_cell_side_angstrom": 12.699, "positions_angstrom": {"Co": [[10.27, 3.32, 3.69], [0.94, 2.27, 10.14], [0.47, 11.68, 6.01], [11.76, 6.59, 9.97], [0.06, 8.69, 0.83], [11.74, 6.5, 5.87], [5.04, 7.62, 6.08], [9.75, 6.13, 0.65], [7.83, 9.93, 4.45], [9.93, 0.97, 7.2], [9.51, 10.6, 2.73], [4.82, 8.96, 0.41], [11.93, 4.04, 11.12], [11.76, 10.4, 9.85], [5.33, 4.07, 2.19], [2.96, 0.28, 9.33], [2.83, 7.96, 9.42], [7.57, 11.89, 10.99], [9.06, 2.79, 10.98], [0.89, 2.92, 5.56]], "Zr": [[3.98, 8.68, 2.94], [5.66, 2.11, 7.63], [12.1, 10.83, 3.25], [2.74, 7.66, 0.03], [12.39, 9.17, 5.74], [7.35, 12.16, 3.17], [3.36, 10.17, 10.73], [0.46, 4.34, 8.47], [10.71, 8.84, 8.14], [0.7, 12.33, 10.57], [10.37, 3.74, 0.86], [6.15, 3.91, 4.68], [3.07, 0.62, 12.1], [5.75, 1.69, 11.17], [1.2, 5.49, 5.24], [5.21, 6.41, 1.51], [1.03, 1.26, 7.68], [4.05, 11.92, 2.56], [11.38, 11.84, 7.87], [10.29, 12.24, 10.73], [1.9, 0.86, 4.59], [4.88, 6.73, 10.68], [3.93, 5.79, 4.44], [9.7, 5.18, 10.81], [5.41, 11.99, 9.42], [0.94, 0.42, 1.74], [5.49, 11.53, 0.04], [8.52, 3.63, 7.94], [3.08, 3.0, 2.95], [1.88, 5.64, 10.71], [5.25, 1.08, 4.66], [6.59, 7.26, 4.34], [4.93, 8.97, 8.18], [1.19, 3.3, 12.58], [8.49, 1.71, 5.46], [12.19, 6.3, 12.68], [10.3, 8.45, 1.67], [12.65, 2.99, 3.04], [4.12, 4.1, 12.5], [0.7, 7.29, 8.1], [2.64, 8.29, 6.01], [11.28, 3.62, 6.11], [6.95, 12.07, 6.71], [8.39, 1.15, 0.0], [8.59, 10.77, 0.34], [3.42, 5.79, 7.89], [1.48, 10.49, 8.14], [11.65, 1.48, 12.35], [6.35, 5.7, 7.21], [7.24, 4.12, 0.11], [8.11, 1.1, 9.2], [7.82, 7.19, 9.43], [9.78, 8.04, 4.67], [11.75, 10.91, 0.24], [6.31, 9.34, 11.0], [1.94, 5.5, 1.88], [7.77, 8.79, 6.77], [0.91, 8.02, 3.15], [10.23, 6.09, 7.75], [11.32, 5.78, 3.24], [10.35, 0.41, 2.31], [0.59, 8.76, 10.91], [8.22, 5.68, 2.48], [2.12, 10.38, 0.9], [2.18, 10.65, 4.38], [9.67, 11.13, 5.43], [6.4, 4.19, 9.92], [11.1, 2.3, 9.26], [8.48, 10.53, 9.13], [5.43, 1.63, 1.42], [10.15, 8.51, 11.21], [5.32, 10.14, 5.15], [11.61, 0.78, 5.13], [8.86, 5.07, 5.27], [3.29, 2.94, 9.61], [3.66, 12.29, 6.86], [7.66, 7.19, 12.47], [6.86, 9.22, 2.14], [3.28, 3.14, 6.18], [8.11, 2.6, 2.73]]}}, "density": {"method": "The volume that VASP's r²SCAN gave after the learned potential's quench.", "known_error": "Against 31 measured amorphous metals it was 3% high on average, and its root-mean-square error in a change was 9%.", "g_per_cm3": 6.87}}